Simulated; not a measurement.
{"formula": "Cs2LiVO4", "space_group": "Cmc2_1", "property": "Seebeck coefficient against doping and temperature", "of": {"carriers": "electrons"}, "method": {"name": "Boltzmann equation at a constant relaxation time, on r²SCAN's bands with spin–orbit coupling", "program": "The DFT code and BoltzTraP2 26.3.1", "known_error": "In our only tests with gaps over 1 eV in r²SCAN, on three oxides and TiCoSb, whose gaps reach 2.2 eV, it fell short of all 14 measured coefficients, typically by a third. Our checks add no k-points between the lines that a note describes, so a value can occasionally be off by several times what they show, above all where many bands cross near an edge, as in a supercell."}, "notes": ["Each mass is that of one parabolic band with as many electrons and the same conductivity or Seebeck coefficient.", "The values without an axis are for grains of all orientations side by side.", "While one sign of carrier conducts, the coefficient depends on how the relaxation time changes with energy, and not on its length. The second set of values has scattering in proportion to the density of states, which in doped crystals missed measurements by more, nearly always falling short, and sometimes had the wrong sign.", "Doping only moves the Fermi level in the static crystal's bands, which is crude at 10²¹ per cm³. Phonon drag and polarons are left out, and whether the crystal can be so doped or so heated isn't calculated.", "The remaining notes are on the crystal's structure and ground state.", "In a chromate or an alkali metal's vanadate, the gap in r²SCAN can be too wide, as four were by 15 to 23% in our tests."], "caution": "Some of these results are doubtful; see the notes after them.", "values": {"net_doping_per_cm3": [1e+18, 1e+19, 1e+20, 1e+21], "seebeck_coefficient_microvolt_per_K": {"300 K": [-742, -544, -347, -160], "600 K": [-805, -607, -409, -210], "900 K": [-831, -632, -434, -234]}, "seebeck_coefficient_with_scattering_by_density_of_states_microvolt_per_K": {"300 K": [-680, -482, -285, -102], "600 K": [-764, -566, -368, -171], "900 K": [-801, -603, -404, -205]}, "seebeck_coefficient_by_axis_microvolt_per_K": {"a": {"300 K": [-729, -530, -334, -151], "600 K": [-816, -617, -419, -224], "900 K": [-846, -647, -449, -250]}, "b": {"300 K": [-719, -520, -324, -140], "600 K": [-793, -595, -396, -199], "900 K": [-821, -622, -424, -224]}, "c": {"300 K": [-759, -561, -363, -170], "600 K": [-805, -607, -408, -208], "900 K": [null, null, null, null]}}, "conductivity_over_relaxation_time_1e18_per_ohm_m_s": {"300 K": [0.0033, 0.033, 0.32, 2.7], "600 K": [0.0017, 0.017, 0.17, 1.6], "900 K": [0.0011, 0.011, 0.11, 1.0]}, "conductivity_over_relaxation_time_by_axis_1e18_per_ohm_m_s": {"a": {"300 K": [0.0025, 0.025, 0.24, 1.9], "600 K": [0.0013, 0.013, 0.13, 1.2], "900 K": [0.00089, 0.0089, 0.089, 0.83]}, "b": {"300 K": [0.0022, 0.022, 0.22, 1.6], "600 K": [0.001, 0.01, 0.1, 0.89], "900 K": [0.00062, 0.0062, 0.061, 0.56]}, "c": {"300 K": [0.0051, 0.051, 0.51, 4.6], "600 K": [0.0029, 0.029, 0.28, 2.6], "900 K": [null, null, null, null]}}, "fermi_level_above_the_conduction_band_bottom_eV": {"300 K": [-0.17, -0.11, -0.05, 0.02], "600 K": [-0.4, -0.28, -0.16, -0.04], "900 K": [-0.65, -0.47, -0.29, -0.11]}, "conductivity_mass_in_electron_masses": {"300 K": [8.5, 8.6, 8.7, 10], "600 K": [16, 16, 16, 18], "900 K": [25, 26, 26, 28]}, "seebeck_mass_in_electron_masses": {"300 K": [6.9, 6.9, 6.9, 6.7], "600 K": [5.6, 5.6, 5.6, 5.2], "900 K": [4.5, 4.5, 4.5, 4.3]}, "highest_power_factor_over_relaxation_time_1e10_W_per_m_K2_s": {"300 K": 7.0, "600 K": 6.8, "900 K": 5.6}, "doping_at_that_power_factor_per_cm3": {"300 K": 7e+20, "600 K": 1e+21, "900 K": 1e+21}, "seebeck_coefficient_at_that_power_factor_microvolt_per_K": {"300 K": -183, "600 K": -210, "900 K": -234}, "gap_of_these_bands_eV": 4.41}, "structure": {"cell": {"a": 6.029, "b": 12.244, "c": 8.2}, "sites": [["Cs", "4a", 0, 0.0704, 0], ["Cs", "4a", 0, 0.3935, 0.1363], ["Li", "4a", 0, 0.2044, 0.4144], ["V", "4a", 0, 0.2999, 0.6961], ["O", "4a", 0, 0.1629, 0.6508], ["O", "4a", 0, 0.3612, 0.5084], ["O", "8b", 0.2344, 0.3356, 0.8021]], "relaxed_in": "r²SCAN", "starting_structure": "a measured one from the Crystallography Open Database"}, "ground_state": {"method": "r²SCAN", "program": "dft", "energy_above_hull_meV_per_atom": 0, "magnetic_order": "none"}, "notes_on_the_results": {"notes": ["The electrons are so heavy that they may hop rather than move in bands, which the calculation assumes.", "The bands have a gap of 4.41 eV, against a gap of 4.41 eV without spin–orbit coupling.", "Within 0.3 eV of their bottom, the conduction bands have minima at the zone-boundary point k = (0.5, 0.5, 0) (2 valleys), at a point near k = (0.61, 0, 0) (2 valleys, in one spin–orbit branch, 0.06 eV higher), at the zone-boundary point k = (0, 0, 0.5) (one valley, 0.10 eV higher), at the zone-boundary point k = (0, 1, 0) (one valley, 0.19 eV higher) and further off at other points. Here k is in the reciprocal axes of the conventional cell. Valleys with a barrier of under 15 meV between them count as one. Where the coupling parts the spins, a valley that is named for a point may lie beside it. Where two bands cross, the interpolation can make the crossing look like a valley.", "The sums count the calculated bands' states within 1.2 eV of the band edges, with BoltzTraP2's limit on the Fermi function's argument (fd._FD_XMAX) set to 60. For the second set, our script finds the mean squared velocity at each energy in bins of 0.005 meV, on up to eight randomly shifted k-meshes.", "BoltzTraP2 interpolated the bands from 117 k-points that symmetry leaves distinct, and misses further points near the edges by about 1 meV. The crystal's lattice planes lie up to 8.2 Å apart, so each k-point near a band edge was put on a line of 16 across the zone, at right angles to those planes. As a check, the sums were repeated with lines of half as many, and with a Fourier series that is smoother from one line to the next, each time with other random shifts. That changes the given tables of Seebeck coefficients and conductivities by 5% or less, with a coefficient's size taken as at least 86 μV/K and at most 500. Any that it changes by over 5%, or doesn't give, is null, as is an axis's coefficient wherever its conductivity is. So is any mass or power factor that rests on one, or itself changes by over 10%, or whose best doping isn't settled.", "The highest power factor is sought among the dopings of 10¹⁷ to 10²¹ per cm³ that give the coefficient the carriers' own sign, and leave the Fermi level within 0.5 eV of the gap. At 600 and 900 K it is still rising at one of those limits."]}, "run_times": {"this_property": ["r²SCAN+SOC single point with band energies, 2 runs (16 atoms, 45 k-points): 17 s (bands at 36 k-points) and 54 s (bands at 34 k-points) on 16 vCPUs.", "r²SCAN+SOC single point with band energies (16 atoms, 45 k-points, bands at 89 k-points): 2.9 min on 16 vCPUs (Intel Xeon).", "BoltzTraP2, band interpolation and Boltzmann transport, 3 runs (16 atoms, 32 bands): from 30 s to 34 s (both of those: 117 irreducible k-points) on 4 vCPUs (AMD EPYC), summing to 96 s.", "BoltzTraP2, band interpolation and search for valleys (16 atoms, 32 bands, 34 irreducible k-points): 4 s on 4 vCPUs (AMD EPYC).", "Together these used 72 vCPU-minutes."]}}